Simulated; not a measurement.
{"formula": "ZrTa2C3", "space_group": "Immm", "property": "orbital make-up of the electronic states", "method": {"name": "r²SCAN, with Löwdin's projections of the states", "program": "our DFT code", "known_error": "In our tests on 61 crystals, our DFT code and VASP agreed within 0.05 eV on a centre and 1 point on a share nine times in ten, but another choice of orbitals often changes a share by 10 to 60% of itself, and typically moves a centre by 0.1 eV, or by 0.3 for an early metal's d and 0.7 for a metal's p."}, "notes": ["Our DFT code projects the states on free atoms' orbitals, made orthogonal by Löwdin's method, and our own script averages over energy, so counts and shares are approximate.", "A shell's centre is the mean energy of the middle 80% of its filled states, over all its element's atoms, and its marks are the means around their 10% and 90% points. Its count includes its share of the bonds, so a formally empty shell has one too.", "Energies are from the Fermi level, and states are counted down to −17 eV. A shell may have gaps between its marks, so its centre is a mean and needn't be a level. Weight in a distant band can pull a mark far out, and the centre too.", "Densities of states are of both spins, and are converged to about 5%, except beside narrow peaks and in dips. Those at the Fermi level are averaged over about 0.1 eV, so beside a steep edge they take in its tail.", "The rest of the states lies in shells that aren't named, such as most elements' outer s, or in no orbital, as between the atoms. Most metals' empty p shells aren't projected on, so their neighbours' counts and shares take in part of that weight.", "These states are calculated without spin–orbit coupling, which would split Ta 5d."], "structure": {"cell": {"a": 3.204, "b": 4.54, "c": 9.624}, "sites": [["Zr", "2a", 0, 0, 0], ["Ta", "4i", 0, 0, 0.3347], ["C", "2d", 0.5, 0, 0.5], ["C", "4j", 0.5, 0, 0.1728]], "relaxed_in": "r²SCAN", "starting_structure": "a calculated one from the Alexandria database"}, "values": {"filled_shells": {"Zr 4d": {"electrons_per_atom": 2.9, "centre_eV": null, "lower_mark_eV": null, "upper_mark_eV": -1.5}, "Ta 5d": {"electrons_per_atom": 3.6, "centre_eV": null, "lower_mark_eV": null, "upper_mark_eV": -1.4}, "C 2p": {"electrons_per_atom": 3.4, "centre_eV": -4.36, "lower_mark_eV": -6.4, "upper_mark_eV": -1.9}}, "states_at_the_fermi_level_per_eV_per_atom": 0.27, "mean_states_per_eV_per_atom_in_ranges_from_the_fermi_level": {"−1.5 to 0 eV": 0.22, "−0.3 to 0 eV": 0.26, "0 to 0.3 eV": 0.29, "0 to 1.5 eV": 0.34}, "shares_at_the_fermi_level_percent": {"Ta 5d": 50, "C 2p": 27, "Zr 4d": 19, "the rest": 5}, "states_at_the_fermi_level_per_eV_per_atom_of_its_element": {"Zr 4d": 0.31, "Ta 5d": 0.41, "C 2p": 0.15}}, "ground_state": {"method": "r²SCAN", "program": "our DFT code", "energy_above_hull_meV_per_atom": 11, "magnetic_order": "none"}, "notes_on_the_results": {"notes": ["Part of Zr 4d lies far down, among the s bands, which pull its lower mark down to −11.0 eV, and can pull its centre too, which comes out at −4.73 eV, so neither is given as a value.", "Part of Ta 5d lies far down, among the s bands, which pull its lower mark down to −10.6 eV, and can pull its centre too, which comes out at −4.82 eV, so neither is given as a value.", "Within 1.5 eV of the Fermi level the density of states, per eV and atom and averaged over about 0.1 eV, is highest (0.44) at the upper end of that range. Within 1.5 eV of the Fermi level it is lowest (0.14) at the lower end of that range."]}, "run_times": {"this_property": ["Our DFT code, r²SCAN single point with density of states (6 atoms, 12×12×12 k-mesh, 22×22×22 k-mesh for the density of states): 18 s on 16 vCPUs (AMD EPYC)."]}}